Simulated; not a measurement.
{"formula": "BaMg3(CO3)4", "space_group": "R32", "property": "point defect", "of": {"defect": "Al on Mg's site"}, "method": {"name": "DD-RSH-CAM supercell at one k-point, with the atoms held where r²SCAN left them after a search in PBEsol, and corrected for its size", "program": "VASP 6.6.1, with our DFT code for the band gap and the permittivities, and pydefect 0.10.1 for the correction", "known_error": "Seventeen donors' levels were 0.19 eV from measured ones on average, but the six deeper than 0.1 eV were 0.4 off and the worst 1.7."}, "notes": ["Charges from +1 to −3 were calculated, in a supercell of 80 atoms whose images lie 9.6 Å apart. There, at one mean-value k-point, away from Γ, VASP relaxed 20 defect structures with PBEsol, and then, with r²SCAN, the best at each charge that the defect held. A relaxation stops, often at its first step in the second functional, once it is predicted to gain under 4 meV more in the first or 8 meV in the second, and that gain is counted. One that runs out of steps may have up to 50 meV left. The size correction (after Kumagai and Oba) uses a static permittivity of 8 to 20 by axis.", "This Al has its usual valence at a charge of +1, so at −2 and −3 the last electrons may be trapped on the host's atoms beside it. Only the nearest neighbours are listed, so longer bonds may be left out.", "In our tests on nine oxides of Zn, Cd or main-group metals, DD-RSH-CAM's gap was always wider than the measured one, by 0.7 eV on average. So this gap may be too wide, and levels may lie nearer one edge or both than is given.", "The remaining notes are on the crystal's structure and ground state.", "The gap in r²SCAN is typically 20 to 30% too narrow, by our tests."], "caution": "Some of these results are doubtful; see the notes after them.", "values": {"host_band_gap_eV": 9.82, "stable_charges": null, "transition_levels": [{"charges": "+1/-1", "above_valence_band_eV": null, "below_conduction_band_eV": null}, {"charges": "-1/-2", "above_valence_band_eV": null, "below_conduction_band_eV": null}, {"charges": "-2/-3", "above_valence_band_eV": null, "below_conduction_band_eV": null}]}, "structure": {"cell": {"a": 9.638, "c": 8.128}, "sites": [["Ba", "3a", 0, 0, 0], ["Mg", "9d", 0.5488, 0, 0], ["C", "3b", 0, 0, 0.5], ["C", "9e", 0.4496, 0, 0.5], ["O", "9e", 0.5854, 0, 0.5], ["O", "9e", 0.8659, 0, 0.5], ["O", "18f", 0.0121, 0.2164, 0.2007]], "relaxed_in": "r²SCAN", "starting_structure": "a calculated one from the Alexandria database"}, "ground_state": {"method": "r²SCAN", "program": "our DFT code", "energy_above_hull_meV_per_atom": 36, "magnetic_order": "none"}, "notes_on_the_results": {"notes": ["VASP then ran DD-RSH-CAM on five of the defect's structures and on the perfect cell, with the atoms held. Those are the states that were stable in r²SCAN or might become so, and the hybrid hasn't tested any other charge. The valence-band top is the perfect cell's highest level, moved by r²SCAN's step from its k-point to the true top, and the gap of 9.8 eV is DD-RSH-CAM's by our DFT code. DD-RSH-CAM's share of exact exchange falls from 100% at short range to 37% at long range, which is the inverse of the crystal's electronic permittivity, and is half way between at 0.3 Å.", "The study in r²SCAN has these doubts. At a charge of −1, but for the move of the conduction-band bottom to HSE06's, electrons are bound hardly more deeply than in the perfect crystal, if at all, and may lie on the host. So that charge isn't counted. Whether a charge more negative than +1 is stable isn't known, since that turns on an energy that this method can't give. The hybrid ran only on its structures, so a level beside a charge of −1 isn't settled here either.", "As the Fermi level rises through the gap, the defect's charge seems to go from +1 to −1, then −2, then −3. (+1/−1) isn't settled, and came out 6.60 eV above the valence-band top and 3.21 eV below the conduction-band bottom. It takes more than one electron at once (negative U), and there the charge 0 lies 0.83 eV higher. (−1/−2) isn't settled, and came out 7.67 eV above the valence-band top and 2.15 eV below the conduction-band bottom. (−2/−3) isn't settled, and came out 9.54 eV above the valence-band top and 0.28 eV below the conduction-band bottom.", "Counting from the valence-band top, the study from r²SCAN's energies, in HSE06's gap of 6.8 eV, has (+1/−1) at 4.55 eV; (−1/−2) at 5.57 eV. That puts (+1/−1) 2.26 eV and (−1/−2) 1.25 eV below HSE06's conduction-band bottom. Not all of that study's levels are settled.", "At a charge of +1, it has 6 O at 1.88 to 2.00 Å, where Mg had 6 O at 2.02 to 2.15 Å. At a charge of −1, it has 6 O at 1.75 to 2.15 Å, where Mg had 6 O at 2.02 to 2.15 Å, and one C atom has moved 1.5 Å away from the defect's site. At a charge of −2, with one unpaired electron and 54% of the atoms' spin on one C, it has 6 O at 1.75 to 2.12 Å, where Mg had 6 O at 2.02 to 2.15 Å, and one C atom has moved 1.5 Å away from the defect's site. At a charge of −3, it has 3 O at 1.95 to 2.07 Å, where Mg had 6 O at 2.02 to 2.15 Å (of which 4 O are now 2.42 to 3.33 Å away), and lies 1.4 Å off the site, and one O atom has moved 1.1 Å away from the defect's site.", "At a charge of −2, DD-RSH-CAM leaves a force of 1.9 eV/Å, net of any in the perfect cell, on an atom, so that state might gain up to some tenths of an eV by relaxing.", "That near the conduction-band bottom, and at so high a charge, (−2/−3) may not lie in the gap at all, given the error of the correction for the cell's size."]}, "run_times": {"this_property": ["Our DFT code, r²SCAN DFPT permittivity and Born charges with their ground state (20 atoms, 54 k-points, further k-points of its own for the field's response): 9 s on 16 vCPUs (AMD EPYC).", "Our DFT code, RPA@r²SCAN dielectric matrix at one q-point with its ground state (20 atoms, 4 k-points, 909 empty bands, 150 eV screening cutoff): 21 s on 16 vCPUs (Intel Xeon).", "Our DFT code, DD-RSH-CAM single point (20 atoms, 3×3×3 k-mesh): 39 s on 16 vCPUs (Intel Xeon).", "Our DFT code, DD-RSH-CAM's screened stand-in single point with band energies (20 atoms, 3×3×3 k-mesh, bands at 4 k-points): 30 s on 16 vCPUs (AMD EPYC).", "Our DFT code, r²SCAN single point (20 atoms, 54 k-points): 11 s on 4 vCPUs (AMD EPYC).", "Our DFT code, HSE06 single point with band energies (20 atoms, 3×3×3 k-mesh, bands at 4 k-points): 45 s on 16 vCPUs (AMD EPYC).", "Our DFT code, r²SCAN single point with band energies (20 atoms, 100 k-points, bands at 4 k-points): 13 s on 4 vCPUs (AMD EPYC).", "Our DFT code, r²SCAN DFPT Γ-point phonons, permittivity and Born charges with their ground state (20 atoms, 54 k-points, further k-points of its own for the field's response): 33 s on 16 vCPUs (AMD EPYC).", "pydefect, finite-size charge corrections, 30 runs: 2 to 3 s each on 4 vCPUs, summing to 72 s.", "Its runs, timed or not, include those on the perfect crystal, and the semilocal search for the defect's structures."]}}